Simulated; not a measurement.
{"formula": "TlAl(BO3)2", "space_group": "R-3", "property": "Bader charges", "method": {"name": "r²SCAN, with Bader's analysis of the density", "program": "our DFT code", "known_error": "In our tests on over 100 crystals, our DFT code's and VASP's mean charges of an element differed by 0.01 e in the median, and by about 0.3 e at most, in perchlorates, where our DFT code's match a calculation with all the electrons."}, "notes": ["A Bader charge is not an oxidation state: in a salt it's usually smaller, and in an alloy it also counts how the atoms share the space.", "Our own script averages the atoms' charges, and gives any maximum of the density on a bond between two like atoms of a non-metal or metalloid to those atoms.", "The values leave out spin–orbit coupling.", "The remaining notes are on the crystal's structure and ground state.", "The gap in r²SCAN is typically 20 to 30% too narrow, by our tests."], "values": {"mean_charges_e": {"Tl": 1.75, "Al": 2.61, "B": 2.42, "O": -1.53}, "mean_basin_volumes_Å3": {"Tl": 14.8, "Al": 3.2, "B": 1.5, "O": 12.5}}, "structure": {"cell": {"a": 4.713, "c": 14.923}, "sites": [["Tl", "3a", 0, 0, 0], ["Al", "3b", 0, 0, 0.5], ["B", "6c", 0, 0, 0.24], ["O", "18f", 0.0228, 0.3986, 0.9082]], "relaxed_in": "r²SCAN", "starting_structure": "a calculated one from the Alexandria database"}, "ground_state": {"method": "r²SCAN", "program": "our DFT code", "energy_above_hull_meV_per_atom": 0, "magnetic_order": "none"}, "run_times": {"this_property": ["Our DFT code, r²SCAN single point with Bader charges (10 atoms, 448 k-points): 21 s on 4 vCPUs (Intel Xeon)."]}}